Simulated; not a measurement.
{"formula": "C2H10F7N2Ta", "space_group": "C2/c", "property": "refractive index and optical absorption", "method": {"name": "r²SCAN+rVV10 by independent particles, moved to HSE06's gap, without excitons, local fields, phonons or spin–orbit coupling", "program": "dft", "known_error": "In our tests on three crystals of molecules or rare-gas atoms the refractive index was 6 to 9% too high, partly because their relaxed cells are denser than the measured ones."}, "notes": ["The onsets rest on HSE06's gap, which is too narrow in such crystals, and leave out excitons, which lower a real edge and so take back much of that error, or reverse it. In our two tests, that gap lay 0.3 and 0.4 eV above the measured edge of absorption.", "Coordinates of k are in the reciprocal axes of the conventional cell.", "The remaining notes are on the crystal's structure and ground state.", "In a crystal of molecules, the gap in r²SCAN+rVV10 was typically 35 to 45% narrower than by G₀W₀ in our tests.", "With spin–orbit coupling a gap in r²SCAN+rVV10 is usually too narrow, so it needn't be nearer the real one than the gap without."], "caution": "Some of these results are doubtful; see the notes after them.", "structure": {"cell": {"a": 9.697, "b": 7.565, "c": 11.463, "beta": 107.13}, "sites": [["N", "8f", 0.1617, 0.0102, 0.4425], ["H", "8f", 0.1095, 0.1277, 0.0819], ["H", "8f", 0.113, 0.1056, 0.5973], ["H", "8f", 0.124, 0.0819, 0.8743], ["H", "8f", 0.149, 0.1326, 0.4017], ["H", "8f", 0.2695, 0.0139, 0.9844], ["Ta", "4e", 0, 0.5498, 0.25], ["C", "8f", 0.0801, 0.0033, 0.0329], ["F", "4e", 0, 0.8166, 0.25], ["F", "8f", 0.0902, 0.3426, 0.3461], ["F", "8f", 0.0881, 0.3668, 0.9196], ["F", "8f", 0.1781, 0.4319, 0.7113]], "relaxed_in": "r²SCAN+rVV10", "starting_structure": "a measured one from the Crystallography Open Database"}, "values": {"refractive_index_at_long_wavelengths": 1.5, "electronic_permittivity": 2.24, "refractive_index_at_589_nm": 1.51, "refractive_index_at_589_nm_by_polarisation": {"at 29° from c": 1.5, "along b": 1.5, "at 46° from a": 1.52}, "birefringence_at_long_wavelengths": 0.014, "birefringence_at_589_nm": 0.014, "abbe_number": 81, "onset_of_direct_absorption_at_1_per_μm_eV": 8.16, "onset_above_band_gap_eV": 0.52, "onset_of_direct_absorption_at_10_per_μm_eV": 8.62, "direct_absorption_at_589_nm_per_μm": 0, "efficiency_of_an_ideal_solar_cell_0.5_μm_thick_by_direct_absorption_percent": 0.0}, "ground_state": {"method": "r²SCAN+rVV10", "program": "dft", "energy_above_hull_meV_per_atom": 0, "magnetic_order": "none"}, "notes_on_the_results": {"notes": ["Every transition is moved up by 1.51 eV, which makes the least direct gap 7.69 eV, as in HSE06. The band gap in HSE06 is 7.64 eV, and without phonons nothing is absorbed between the two.", "The transition across r²SCAN+rVV10's least direct gap, at the zone-boundary point k = (1, 0, 0), is forbidden or nearly so: its Kane energy 2|p|²/m is under 0.01 eV. The first transition at that point whose mean Kane energy is 1 eV or more lies 1.25 eV higher.", "Direct absorption that is under 1 per μm, but can still matter in a thick piece, begins at the least direct gap of 7.69 eV.", "The polarisations' onsets lie close together: their spread, from where one reaches 1 per μm to where all do, is 0.05 eV.", "Up to 15 eV, the mean ε₂, smoothed by 0.1 eV, has 5 peaks, of which the lowest in energy and the most prominent are 1.5 at 8.9 eV, 2.8 at 9.4 eV, 0.91 at 9.9 eV and 2.8 at 11.8 eV.", "Spin–orbit coupling, which is left out, narrows the least direct gap by 0.11 eV, and may move the onsets by as much."]}, "run_times": {"this_property": ["HSE06 single point with band energies (44 atoms, 16 k-points, bands at 4 k-points): 44 s on 16 vCPUs (Intel Xeon).", "r²SCAN+rVV10 single point with independent-particle optics (44 atoms, 48 k-points, 24-point k-mesh for the optics, 207 bands, k·p interpolation between the k-points): 81 s on 16 vCPUs (Intel Xeon).", "r²SCAN+rVV10 single point with independent-particle optics (44 atoms, 48 k-points, 1 k-point for the optics, 85 empty bands): 33 s on 16 vCPUs (Intel Xeon).", "Together these used 42 vCPU-minutes."]}}